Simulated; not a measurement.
{"formula": "C7H5NO5Pb", "space_group": "P2_1/c", "property": "refractive index and optical absorption", "method": {"name": "r²SCAN+rVV10 by independent particles, moved to HSE06's gap, without excitons, local fields, phonons or spin–orbit coupling", "program": "dft", "known_error": "In our tests on 54 crystals with direct gaps over 1.2 eV, it missed the refractive index measured below the gap by 3% on average, while Abbe numbers were about a quarter too high, and absorption near the edge was often only half the measured."}, "notes": ["Local fields, which are strong in a molecule or a molecular ion, would lower the index most along its bonds, and can halve the birefringence, though they hardly changed a carbonate's. If p, d or f levels of Pb form a band edge, spin–orbit coupling mixes them, which can brighten a weak or forbidden transition, though not one that parity forbids, and can shrink the spread between polarisations.", "The onsets share the error of HSE06's gap. In our tests on 150 semiconductors to which it gave 1 to 4 eV, HSE06 missed the measured gap by 0.3 eV on average, and was up to about 1 eV too narrow in ionic ones.", "Coordinates of k are in the reciprocal axes of the conventional cell.", "The remaining notes are on the crystal's structure and ground state.", "The gap in r²SCAN+rVV10 is typically 20 to 30% too narrow, by our tests."], "values": {"refractive_index_at_long_wavelengths": 1.87, "electronic_permittivity": 3.49, "refractive_index_at_589_nm": 1.92, "refractive_index_at_589_nm_by_polarisation": {"along c": 1.65, "along b": 2.0, "along a": 2.09}, "birefringence_at_long_wavelengths": 0.377, "birefringence_at_589_nm": 0.432, "abbe_number": 22, "onset_of_direct_absorption_at_1_per_μm_eV": 3.92, "onset_above_band_gap_eV": 0.23, "onset_of_direct_absorption_at_10_per_μm_eV": 4.1, "direct_absorption_at_589_nm_per_μm": 0, "efficiency_of_an_ideal_solar_cell_0.5_μm_thick_by_direct_absorption_percent": 0.1}, "structure": {"cell": {"a": 10.827, "b": 11.081, "c": 6.474, "beta": 90.03}, "sites": [["N", "4e", 0.2293, 0.0717, 0.154], ["H", "4e", 0.0466, 0.0194, 0.1577], ["H", "4e", 0.1154, 0.1001, 0.6074], ["H", "4e", 0.2473, 0.5948, 0.1741], ["H", "4e", 0.3419, 0.1477, 0.6082], ["H", "4e", 0.3873, 0.5529, 0.1555], ["Pb", "4e", 0.3135, 0.636, 0.7186], ["C", "4e", 0.0638, 0.2129, 0.1291], ["C", "4e", 0.0724, 0.738, 0.3687], ["C", "4e", 0.1086, 0.0957, 0.1452], ["C", "4e", 0.1482, 0.1923, 0.6179], ["C", "4e", 0.2732, 0.2181, 0.6196], ["C", "4e", 0.3102, 0.1624, 0.1401], ["C", "4e", 0.4454, 0.1316, 0.1548], ["O", "4e", 0.1025, 0.6522, 0.8592], ["O", "4e", 0.1473, 0.6507, 0.3747], ["O", "4e", 0.3101, 0.566, 0.0773], ["O", "4e", 0.4734, 0.029, 0.2288], ["O", "4e", 0.4789, 0.7092, 0.4053]], "relaxed_in": "r²SCAN+rVV10", "starting_structure": "a measured one from the Crystallography Open Database"}, "ground_state": {"method": "r²SCAN+rVV10", "program": "dft", "energy_above_hull_meV_per_atom": 155, "magnetic_order": "none"}, "notes_on_the_results": {"notes": ["Every transition is moved up by 0.97 eV, which makes the least direct gap 3.81 eV, as in HSE06. The band gap in HSE06 is 3.69 eV, and without phonons nothing is absorbed between the two.", "The transition across r²SCAN+rVV10's least direct gap, at a point near k = (0.3, 0, 0.01), is forbidden or nearly so: its Kane energy 2|p|²/m is under 0.01 eV. The first transition at that point whose mean Kane energy is 1 eV or more lies 0.84 eV higher.", "Some polarisation reaches 1 per μm at 3.88 eV, and at 3.98 eV all of them do, a spread of 0.09 eV. The first polarisation lies along a and the last along b, 90° apart.", "Up to 11 eV, the mean ε₂, smoothed by 0.1 eV, has peaks of 1.1 at 4.2 eV, 2.2 at 4.7 eV, 3.7 at 6.2 eV and 3.2 at 7.4 eV."]}, "run_times": {"this_property": ["HSE06 single point with band energies (76 atoms, 12 k-points, bands at 7 k-points): 45 s on 32 vCPUs (AMD EPYC).", "r²SCAN+rVV10 single point with independent-particle optics (76 atoms, 24 k-points, 12-point k-mesh for the optics, 350 bands, k·p interpolation between the k-points): 70 s on 16 vCPUs (AMD EPYC).", "r²SCAN+rVV10 single point with independent-particle optics (76 atoms, 24 k-points, 1 k-point for the optics, 107 empty bands): 39 s on 16 vCPUs (AMD EPYC).", "Together these used 53 vCPU-minutes."]}}